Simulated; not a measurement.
{"formula": "Bi2CuSbO6", "space_group": "P2_1/c", "property": "point defect", "of": {"defect": "Sb vacancy"}, "method": {"name": "HSE06 supercell at one k-point, with the atoms held where r²SCAN left them after a search in PBEsol, and corrected for its size", "program": "VASP 6.6.1, with our DFT code for the band gap and the permittivities, and pydefect 0.10.1 for the correction"}, "notes": ["Charges from +1 to −5 were calculated, in a supercell of 80 atoms whose images lie 11.1 Å apart. There, at one mean-value k-point, away from Γ, VASP relaxed 41 defect structures with PBEsol, and then, with r²SCAN, the best at each charge that the defect held. A relaxation stops, often at its first step in the second functional, once it is predicted to gain under 4 meV more in the first or 8 meV in the second, and that gain is counted. One that runs out of steps may have up to 50 meV left. The size correction (after Kumagai and Oba) uses a static permittivity of 26 to 196 by axis.", "The remaining notes are on the crystal's structure and ground state.", "r²SCAN binds monovalent Cu in oxides too weakly against divalent Cu and the metal, by about 0.1 eV for each Cu atom in our test against measurement. So it makes Cu₂O unstable against CuO and Cu, though the real one is stable.", "r²SCAN puts Cu's and Ag's filled d levels too high, so such a compound's gap is typically 0.8 to 1.5 eV too narrow, and can close.", "With spin–orbit coupling a gap in r²SCAN is usually too narrow, so it needn't be nearer the real one than the gap without."], "caution": "Some of these results are doubtful; see the notes after them.", "values": {"stable_charges": null, "transition_levels": null}, "structure": {"cell": {"a": 5.828, "b": 6.482, "c": 9.003, "beta": 126.53}, "sites": [["Bi", "4e", 0.257, 0.0576, 0.756], ["Cu", "2a", 0, 0, 0], ["Sb", "2d", 0.5, 0, 0.5], ["O", "4e", 0.1549, 0.1194, 0.4582], ["O", "4e", 0.3316, 0.7179, 0.4405], ["O", "4e", 0.362, 0.0478, 0.2347]], "relaxed_in": "r²SCAN", "starting_structure": "a calculated one from the Alexandria database"}, "ground_state": {"method": "r²SCAN", "program": "our DFT code", "energy_above_hull_meV_per_atom": 99, "magnetic_order": "none"}, "notes_on_the_results": {"notes": ["VASP then ran HSE06 on six of the defect's structures and on the perfect cell, with the atoms held. Those are the states that were stable in r²SCAN or might become so, and the hybrid hasn't tested any other charge. The valence-band top is the perfect cell's highest level, moved by r²SCAN's step from its k-point to the true top, and the gap of 2.9 eV is HSE06's by our DFT code. These values leave out spin–orbit coupling, which narrows the ground state's gap by 0.37 eV.", "Its levels in HSE06 aren't settled, since not every run finished soundly.", "Counting from the valence-band top, the study from r²SCAN's energies, in the same gap, has (0/−1) not settled; (−1/−2) not settled; (−2/−3) at 0.14 eV; (−3/−4) at 0.38 eV; (−4/−5) at 1.54 eV. Not all of that study's levels are settled.", "These further numbers aren't settled. By HSE06's own states, at −3, −4 and −5, (−3/−4) lies 0.70 eV above the valence-band top, and (−4/−5) lies 1.35 eV above the valence-band top."], "on_the_method": {"known_error": "This sort of defect wasn't checked systematically, but donors' levels deeper than 0.1 eV were 0.3 eV from measured ones on average, and anion vacancies' 0.5 eV."}}, "run_times": {"this_property": ["Our DFT code, r²SCAN single point (20 atoms, 36 k-points): 15 s on 4 vCPUs (AMD EPYC).", "Our DFT code, HSE06 single point with band energies (20 atoms, 36 k-points, bands at 4 k-points): 81 s on 16 vCPUs (AMD EPYC).", "Our DFT code, r²SCAN single point with band energies (20 atoms, 80 k-points, bands at 4 k-points): 35 s on 4 vCPUs (Intel Xeon).", "Our DFT code, r²SCAN DFPT Γ-point phonons, permittivity and Born charges with their ground state (20 atoms, 54 k-points, further k-points of its own for the field's response): 2.1 min on 16 vCPUs (Intel Xeon).", "Our DFT code, r²SCAN DFPT Γ-point phonons with their ground state (20 atoms, 224 k-points): 2.3 min on 16 vCPUs (AMD EPYC).", "pydefect, finite-size charge corrections, 63 runs: 1 to 5 s each on 4 vCPUs, summing to 3.0 min.", "Its runs, timed or not, include those on the perfect crystal, and the semilocal search for the defect's structures."]}}